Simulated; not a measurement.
{"formula": "Na2TiSb2S6", "space_group": "C2/m", "property": "band gap", "method": {"name": "HSE06, without phonons or spin–orbit coupling, but for the values that name the coupling", "program": "dft", "known_error": "In our tests on 150 semiconductors to which it gave 1 to 4 eV, HSE06 missed the measured gap by 0.3 eV on average, and was up to about 1 eV too narrow in ionic ones."}, "notes": ["The change that spin–orbit coupling makes to the gap is from HSE06 made self-consistent with it.", "Coordinates of k are in the reciprocal axes of the conventional cell."], "structure": {"cell": {"a": 6.706, "b": 11.357, "c": 7.027, "beta": 109.21}, "sites": [["Na", "4g", 0, 0.1722, 0], ["Ti", "2c", 0, 0, 0.5], ["Sb", "4h", 0, 0.3313, 0.5], ["S", "4i", 0.2231, 0, 0.2872], ["S", "8j", 0.2276, 0.1554, 0.7151]], "relaxed_in": "r²SCAN", "starting_structure": "a calculated one from the Alexandria database"}, "values": {"band_gap_eV": 1.04, "gap_type": "indirect", "valence_top_at": "zone-boundary point k = (0.5, 0.5, 0)", "conduction_bottom_at": "zone-boundary point k = (0, 1, 0.5)", "least_direct_gap_eV": 1.13, "least_direct_gap_at": "zone-boundary point k = (0.5, 0.5, 0)", "band_gap_with_spin_orbit_eV": 1.01, "least_direct_gap_with_spin_orbit_eV": 1.1}, "ground_state": {"method": "r²SCAN", "program": "dft", "energy_above_hull_meV_per_atom": 35, "band_gap_eV": 0.6, "band_gap_with_spin_orbit_eV": 0.59, "magnetic_order": "none"}, "run_times": {"this_property": ["HSE06 single point with band energies, 2 runs (11 atoms): 14 s (3×3×3 k-mesh, bands at 2 k-points) and 27 s (63 k-points, bands at 7 k-points) on 16 vCPUs (Intel Xeon).", "HSE06 single point (11 atoms, 63 k-points): 25 s on 16 vCPUs (Intel Xeon).", "HSE06+SOC single point with band energies (11 atoms, 3×3×3 k-mesh, bands at 2 k-points): 2.1 min on 16 vCPUs (Intel Xeon).", "Together these used 51 vCPU-minutes."]}}